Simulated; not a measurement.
{"formula": "BaCo2SbF8", "space_group": "P-1", "property": "plasma frequency and Fermi velocity", "method": {"name": "r²SCAN+U (U = 2.3 eV on Co)", "program": "The DFT code and BoltzTraP2 26.3.1", "known_error": "In our tests on 28 metals, its plasma frequencies missed the measured ones by 13% in the median and were mostly too high, most of all in the magnets Fe and FeSn, at 1.7 and 2.6 times the measured."}, "notes": ["BoltzTraP2 interpolated the bands from 1561 irreducible k-points. The sums over the Fermi surface are at 300 K, without spin–orbit coupling. The plasma frequency is Drude's, unscreened. All electrons are taken to have one mean free path λ, which isn't calculated. Correlations that make electrons heavier are left out.", "These figures depend on the U, and this method can leave a real Mott insulator metallic.", "These are the figures of the magnetic order that is given, and can change much with that order.", "The remaining notes are on the crystal's structure and ground state.", "r²SCAN+U can choose the wrong magnetic order, or give one to a crystal that really has none."], "caution": "Some of these results are doubtful; see the notes after them.", "values": {"plasma_frequency_eV": 0.49, "rms_fermi_velocity_1e5_m_per_s": 0.42, "resistivity_times_mean_free_path_1e-16_ohm_m2": 91.3, "lowest_plasma_frequency_eV": 0.12, "highest_plasma_frequency_eV": 0.75, "resistivity_times_mean_free_path_along_best_axis_1e-16_ohm_m2": 40.1, "resistivity_times_mean_free_path_along_worst_axis_1e-16_ohm_m2": 994, "spin_polarisation_of_current_percent": -100}, "structure": {"cell": {"a": 4.308, "b": 5.279, "c": 8.239, "alpha": 95.67, "beta": 91.18, "gamma": 94.92}, "sites": [["Ba", "1a", 0, 0, 0], ["Co", "2i", 0.4818, 0.534, 0.7033], ["Sb", "1b", 0, 0, 0.5], ["F", "2i", 0.0897, 0.2598, 0.3078], ["F", "2i", 0.134, 0.25, 0.7296], ["F", "2i", 0.4064, 0.7393, 0.4912], ["F", "2i", 0.4575, 0.736, 0.92]], "relaxed_in": "r²SCAN+U (U = 2.3 eV on Co)", "starting_structure": "a calculated one from the Alexandria database"}, "ground_state": {"method": "r²SCAN+U", "program": "dft", "energy_above_hull_meV_per_atom": 307, "magnetic_order": "ferromagnetic", "kind_of_order_is_decided_in_this_method": false}, "notes_on_the_results": {"notes": ["The plasma frequency is 0.75 eV at 5° from the normal to the bc plane, 0.37 at 5° from b and 0.12 normal to the ab plane, with a root mean square of 0.49.", "The resistivity times λ is 40.1 × 10⁻¹⁶ Ω m² at 4° from the normal to the bc plane, 145 at 3° from b and 994 normal to the ab plane, with a harmonic mean of 91.3.", "The mean plasma frequency is 0.00 eV for the majority spin and 0.49 eV for the minority spin, which add in squares. In these sums the two spins have 0.00 and 0.82 states per eV and atom. With one relaxation time, the current's spin polarisation is 100%, in favour of the minority spin.", "A plasma frequency under 0.2 eV may be mostly the k-mesh's noise.", "The remaining notes are on the crystal's structure and ground state.", "Started from a learned potential's guess instead, DFT relaxes the crystal into another form, with space group P-1 and 16.24 Å³ per atom, which is 61 meV per atom lower, and which the energy above the hull doesn't count.", "The magnetic order is undecided, since the lowest states are too close to rank with confidence.", "The ground state's Fermi level lies about 0.1 eV above a gap of about 2.0 eV, with 1 electron between them for every 12 atoms.", "The crystal comes out as a metal with its U, which suits insulators: a U favours moments, and an order of charges or orbitals that would open a gap can be missed."]}, "run_times": {"this_property": ["r²SCAN+U single point with band energies, 7 runs (12 atoms, 560 k-points, spin-polarised): from 58 s (bands at 520 k-points) to 78 s (bands at 320 k-points) on 16 vCPUs (AMD EPYC), summing to 7.7 min.", "BoltzTraP2, band interpolation and Boltzmann transport, 3 runs (12 atoms, 4 bands): from 3 s (217 irreducible k-points) to 11 s (1,561 irreducible k-points) on 4 vCPUs (Intel Xeon), summing to 19 s.", "Together these used 2.1 vCPU-hours."]}}